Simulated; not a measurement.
{"formula": "C10H10F6N2PPd", "space_group": "P-1", "property": "relaxed structure and formation energy", "method": {"name": "r²SCAN+rVV10", "program": "dft", "known_error": "On molecular and organic crystals with hydrogen in our tests, none with a Hubbard U, it put 14 formation energies 0.1 eV per atom below their measured enthalpies, and made volumes 5% too small, on average. Its competing phases and elements may have used any of our builds. Put on one zero, their energies agreed within 0.13 meV per atom in nine of ten, but about one magnetic run in fifty ended in another state."}, "notes": ["The hull is built from a list of measured and predicted phases of these elements, in the same method. Most of those were relaxed by a learned potential and then loosely by DFT, which in a few left the potential's cell as it was.", "In our tests the cohesive energies of 22 transition metals missed by 0.4 eV per atom on average, and a compound carries its elements' errors in proportion.", "The formation energy leaves out zero-point energy, which matters with so much hydrogen, and in our tests those of compounds rich in N–H bonds lay 0.06 to 0.19 eV per atom below their measured enthalpies.", "The cohesive energy is relative to free atoms, and not to free molecules.", "An organic compound can lie far above the hull and still keep, since its bonds change only over high barriers.", "The groups are judged by their atoms' distances, and leave out bonds to metals.", "A label such as N1 counts that element's sites, in the structure's order.", "Our list of phases has no other structure of this formula, so none was compared."], "caution": "Some of these results are doubtful; see the notes after them.", "values": {"formation_energy_eV_per_atom": -0.705, "energy_above_hull_meV_per_atom": 195, "cohesive_energy_eV_per_atom": 4.82, "band_gap_eV": 1.72, "gap_is_direct": true, "least_direct_gap_eV": 1.72, "density_g_per_cm3": 2.3, "volume_Å3_per_atom": 9.85, "magnetic_order": "none", "covalent_groups_of_non_metals_per_formula_unit": {"C2H3N": 1, "C8H7N": 1, "PF6": 1}, "dimensions_of_bonding": 0, "is_polar": false, "nearest_neighbours_Å": {"N–H": 1.01, "H–C": 1.08, "N–C": 1.15, "C–C": 1.38, "P–F": 1.61, "N–Pd": 2.08}, "neighbours": {"N1": "1 C at 1.15 Å and 1 Pd at 2.08 Å (C–N–Pd 171°)", "N2": "1 H at 1.01 Å and 2 C at 1.36 Å (C–N–C 109°)", "H1, H2, H3, H4, H6, H7, H8, H9 and H10": "1 C at 1.08 to 1.09 Å", "H5": "1 N at 1.01 Å, facing 1 F at 1.84 Å (N–H···F 165°)", "Pd": "1 N at 2.08 Å, 4 C at 2.19 to 2.34 Å and 1 Pd at 2.57 Å [2 more C at 2.85 to 2.87 Å]", "C1": "1 N at 1.15 Å and 1 C at 1.44 Å (N–C–C 179°)", "C2, C5, C6 and C10": "1 H at 1.08 Å, 2 C at 1.40 to 1.43 Å (C–C–C 118 to 121°) and 1 Pd at 2.19 to 2.34 Å", "C3": "1 H at 1.08 Å and 2 C at 1.38 and 1.41 Å (C–C–C 107°)", "C4": "3 H at 1.09 Å and 1 C at 1.44 Å", "C7": "3 C (1 at 1.41, 1 at 1.42 and 1 at 1.43 Å)", "C8": "1 N at 1.36 Å and 2 C at 1.40 and 1.42 Å", "C9": "1 H at 1.08 Å, 1 N at 1.36 Å and 1 C at 1.38 Å (N–C–C 109°)", "P": "6 F (2 at 1.61, 3 at 1.62 and 1 at 1.63 Å)", "F1, F2, F3, F4, F5 and F6": "1 P at 1.61 to 1.63 Å"}, "lowest_mixture_of_other_formulas": [{"formula": "NH4HF2", "space_group": "Pmna", "share_of_atoms": 0.356, "formation_energy_eV_per_atom": -1.183, "structure_is_from": "the Materials Project"}, {"formula": "C", "share_of_atoms": 0.322}, {"formula": "PNH3F5", "space_group": "P2_1/c", "share_of_atoms": 0.222, "formation_energy_eV_per_atom": -1.989, "structure_is_from": "the Materials Project"}, {"formula": "CH4", "space_group": "I-43m", "share_of_atoms": 0.056, "formation_energy_eV_per_atom": -0.258, "structure_is_from": "the Materials Project"}, {"formula": "Pd3P", "space_group": "Pnma", "share_of_atoms": 0.044, "formation_energy_eV_per_atom": -0.513, "structure_is_from": "the Materials Project"}], "energy_above_that_mixture_meV_per_atom": 195}, "structure": {"cell": {"a": 7.653, "b": 8.9, "c": 9.695, "alpha": 104.08, "beta": 102.95, "gamma": 104.38}, "sites": [["N", "2i", 0.0353, 0.4008, 0.3255], ["N", "2i", 0.3995, 0.0259, 0.2637], ["H", "2i", 0.1205, 0.1385, 0.3573], ["H", "2i", 0.157, 0.8886, 0.5441], ["H", "2i", 0.2237, 0.6636, 0.2862], ["H", "2i", 0.1978, 0.3284, 0.6189], ["H", "2i", 0.2809, 0.9647, 0.1758], ["H", "2i", 0.3141, 0.5927, 0.9084], ["H", "2i", 0.3531, 0.8006, 0.9164], ["H", "2i", 0.4049, 0.667, 0.7745], ["H", "2i", 0.4073, 0.0864, 0.8094], ["H", "2i", 0.4718, 0.5613, 0.2135], ["Pd", "2i", 0.3233, 0.4613, 0.4289], ["C", "2i", 0.1181, 0.6338, 0.7483], ["C", "2i", 0.2656, 0.1965, 0.4287], ["C", "2i", 0.3028, 0.8957, 0.5863], ["C", "2i", 0.3089, 0.6754, 0.842], ["C", "2i", 0.3105, 0.3071, 0.5742], ["C", "2i", 0.3567, 0.6891, 0.3699], ["C", "2i", 0.4033, 0.8066, 0.5131], ["C", "2i", 0.4096, 0.141, 0.3896], ["C", "2i", 0.4287, 0.9976, 0.7226], ["C", "2i", 0.5007, 0.6346, 0.3278], ["P", "2i", 0.1327, 0.2509, 0.9493], ["F", "2i", 0.0394, 0.2807, 0.7946], ["F", "2i", 0.0763, 0.8057, 0.0293], ["F", "2i", 0.1017, 0.0641, 0.8564], ["F", "2i", 0.1614, 0.4371, 1.04], ["F", "2i", 0.2249, 0.2198, 0.1019], ["F", "2i", 0.3403, 0.3085, 0.9273]], "relaxed_in": "r²SCAN+rVV10", "before_relaxation": {"source": "a measured one from the Crystallography Open Database", "space_group": "P-1", "cell": {"a": 7.934, "b": 8.982, "c": 9.95, "alpha": 103.25, "beta": 107.39, "gamma": 101.87}, "sites": [["N", "2i", 0.0394, 0.3922, 0.3039], ["N", "2i", 0.4083, 0.0399, 0.2774], ["H", "2i", 0.1608, 0.1695, 0.3662], ["H", "2i", 0.1688, 0.8751, 0.531], ["H", "2i", 0.2234, 0.6425, 0.2875], ["H", "2i", 0.2339, 0.3486, 0.6041], ["H", "2i", 0.3069, 0.9899, 0.1989], ["H", "2i", 0.314, 0.6321, 0.9366], ["H", "2i", 0.3314, 0.8113, 0.9314], ["H", "2i", 0.3785, 0.6887, 0.8139], ["H", "2i", 0.3985, 0.0537, 0.7744], ["H", "2i", 0.457, 0.5493, 0.2278], ["Pd", "2i", 0.3267, 0.4592, 0.4224], ["C", "2i", 0.107, 0.6482, 0.7713], ["C", "2i", 0.2836, 0.206, 0.4365], ["C", "2i", 0.2963, 0.8827, 0.5688], ["C", "2i", 0.2982, 0.6992, 0.8714], ["C", "2i", 0.3282, 0.3145, 0.5771], ["C", "2i", 0.3471, 0.6811, 0.3566], ["C", "2i", 0.3927, 0.7945, 0.4966], ["C", "2i", 0.4244, 0.1528, 0.4022], ["C", "2i", 0.4248, 0.9806, 0.7036], ["C", "2i", 0.4868, 0.6265, 0.321], ["P", "2i", 0.1381, 0.2301, 0.9216], ["F", "2i", 0.0437, 0.2433, 0.7629], ["F", "2i", 0.0585, 0.8237, 0.0652], ["F", "2i", 0.1247, 0.0533, 0.8528], ["F", "2i", 0.1482, 0.4099, 0.9936], ["F", "2i", 0.2341, 0.225, 0.0817], ["F", "2i", 0.334, 0.2908, 0.9084]]}}, "measured": ["Measured at 123 K: a = 7.934 Å, b = 8.982 Å, c = 9.950 Å, α = 103.25°, β = 107.39° and γ = 101.87° (Chem.Commun., 2013; COD 7109236). The relaxed volume is 6.0% smaller. In the measured cell, the relaxed fractional coordinates put the farthest atom 0.52 Å from its measured place. One C atom's nearest N in the measured crystal lies at 1.11 Å, and in the relaxed one those two lie 1.15 Å apart. One P atom's 6 nearest F in the measured crystal lie at a mean of 1.58 Å, and in the relaxed one the same atoms lie at a mean of 1.62 Å. Either the calculation or the measurement may be at fault, since published coordinates are often much less sure than the cell."], "notes_on_the_results": {"notes": ["DFT reaches this structure both by itself and after a learned potential has taken the relaxation's first steps. No distortion of lower symmetry was looked for, except any that an order of spins or orbitals brings, so the crystal may be unstable against one.", "The crystal's relaxation moved far from the starting structure.", "Its volume ends 6% smaller than in the measured structure from which it began. The calculation leaves out thermal and zero-point expansion.", "The strongest bonds, judged by their lengths, form separate Pd₂C₂₀N₄H₂₀ and PF₆ groups, and the shortest contact between those is H–F at 1.84 Å. Between atoms other than H it is N–F at 2.83 Å.", "The formation energy is relative to N₂ molecules, H₂ molecules, fcc Pd (ferromagnetic in r²SCAN+rVV10, unlike the real metal; the moments lower that metal by about 10 meV per Pd atom), graphite, black P (measured enthalpies usually start from red P or else from white P, which lies higher) and F₂ molecules.", "No moments survive from a start with parallel spins.", "The band gap is direct, at the zone-boundary point k = (0, 0.5, 0). Here k is in the reciprocal axes of the conventional cell.", "In our tests on crystals of molecules, so narrow a gap in r²SCAN+rVV10 was typically 25 to 40% narrower than HSE06's."]}, "run_times": {"relaxation_and_ground_state": ["The learned potential PET-MAD, first guess at the structure, which DFT may not use (60 atoms): 48 s on 4 vCPUs (AMD EPYC).", "r²SCAN+rVV10 single point, 2 runs (60 atoms, 18 k-points, spin-polarised): 29 to 44 s each on 16 vCPUs (Intel Xeon).", "r²SCAN+rVV10 relaxation, 5 runs (60 atoms): from 21 s (12 k-points, 3 steps) to 50 s (12 k-points, 12 steps) on 16 vCPUs (Intel Xeon), summing to 2.9 min.", "r²SCAN+rVV10 single point with band energies, 2 runs (60 atoms, 18 k-points): 15 s (bands at 31 k-points) and 54 s (bands at 76 k-points) on 16 vCPUs (Intel Xeon).", "Together these used 87 vCPU-minutes."]}}